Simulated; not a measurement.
{"formula": "MgIrPdGa", "space_group": "F-43m", "property": "optical response and colour of a metal", "method": {"name": "r²SCAN", "program": "dft", "known_error": "In our tests on 21 metals, its reflectance near 633 nm missed the measured one by 4 percentage points in the median, but by 19 to 28 in copper, TiN and AuAl₂, and in an earlier test by 38 in VN."}, "notes": ["The spectrum is that of independent particles, without local fields or spin–orbit coupling. The free electrons' damping isn't calculated, but taken as 0.1 eV. The transitions between bands are smeared by 0.1 eV, and their lifetimes, which would smooth peaks and dips, are left out.", "A reflectance is a flat surface's at normal incidence, and the colour is that of its mirror reflection in daylight. They and ε are means over polarisations. The film is free-standing and has that mean ε, and the sunlight is AM1.5G. The sphere is far smaller than the wavelength, and a value for a range is a mean over photon energy.", "The lowest plasmon is taken as the first energy at which ε₁ rises through zero with an ε₂ under 2, or under 5 if that zero is sharp. The strongest peak of energy loss can lie far higher. Over 8 eV ε₁ often grazes zero, so the plasmon can be many eV wide, and another zero could have counted. Its energy hasn't been tested against measurement."], "caution": "The crystal's structure or ground state is in some doubt; see the notes after the results.", "structure": {"cell": {"a": 6.131}, "sites": [["Mg", "4a", 0, 0, 0], ["Ir", "4c", 0.25, 0.25, 0.25], ["Pd", "4d", 0.75, 0.75, 0.75], ["Ga", "4b", 0.5, 0.5, 0.5]], "relaxed_in": "r²SCAN", "starting_structure": "a calculated one from the Alexandria database"}, "values": {"unscreened_plasma_energy_of_free_electrons_eV": 5.93, "lowest_plasmon_eV": 18.3, "interband_onset_eV": null, "reflectance_percent": {"450 nm": 47, "550 nm": 53, "633 nm": 58, "650 nm": 60}, "permittivity_at_633_nm": {"ε1": -6.0, "ε2": 13}, "interband_ε2": {"0.5 eV": 51, "0.75 eV": 37, "1 eV": 29, "1.25 eV": 20, "1.5 eV": 17, "2 eV": 12, "3 eV": 9.6, "5 eV": 7.0}, "plasmonic_quality_−ε1/ε2_at_633_nm": 0.46, "colour_CIELAB": {"L*": 78, "a*": 0, "b*": 7, "C*": 7}, "sunlight_absorbed_by_an_opaque_piece_percent": 37, "daylight_through_a_10_nm_film_percent": 33, "absorption_of_a_small_sphere_in_water_um2_per_um3": {"400 to 700 nm": 23, "700 to 1350 nm": 5.6}, "mean_interband_ε2_from_800_to_2500_nm": 30}, "ground_state": {"method": "r²SCAN", "program": "dft", "energy_above_hull_meV_per_atom": 28, "magnetic_order": "none"}, "notes_on_the_results": {"notes": ["The mean ε₁ first rises through zero at 3.54 eV, but with an ε₂ of 7.5 that is too damped to count as a plasmon. The lowest zero that is sharp, or has little loss, is the plasmon at 18.30 eV.", "The mean ε₂ of the transitions between bands is already over 1 at 0.3 eV, the lowest energy that is looked at, so no onset is given. A clear window, in which it stays under 1 just above the plasmon, is looked for only where the plasmon lies under 5 eV.", "The absorption of a small sphere of it in water has no strong, clear peak between 0.5 and 5 eV, but rises to 55 μm² per μm³ by 5 eV. The sphere's plasmon needs ε₁ near −3.5 and a small ε₂.", "The remaining notes are on the crystal's structure and ground state.", "Another structure of this formula, one from Alexandria in space group Pmmm, lies 28 meV per atom below the crystal."]}, "run_times": {"this_property": ["r²SCAN single point with independent-particle optics (4 atoms, 1,024 k-points, 60 bands, k·p interpolation between the k-points): 31 s on 4 vCPUs (AMD EPYC)."]}}